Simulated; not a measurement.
{"formula": "Ti2Cu4Zn3", "space_group": "P-3m1", "property": "orbital make-up of the electronic states", "method": {"name": "r²SCAN, with Löwdin's projections of the states", "program": "our DFT code", "known_error": "In our tests on 61 crystals, our DFT code and VASP agreed within 0.05 eV on a centre and 1 point on a share nine times in ten, but another choice of orbitals often changes a share by 10 to 60% of itself, and typically moves a centre by 0.1 eV, or by 0.3 for an early metal's d and 0.7 for a metal's p."}, "notes": ["Our DFT code projects the states on free atoms' orbitals, made orthogonal by Löwdin's method, and our own script averages over energy, so counts and shares are approximate.", "A shell's centre is the mean energy of the middle 80% of its filled states, over all its element's atoms, and its marks are the means around their 10% and 90% points. Its count includes its share of the bonds, so a formally empty shell has one too.", "In our tests against measurement (in arXiv:1505.05245 and arXiv:2007.11150), r²SCAN put the d states of Zn and Cd 1.6 to 3.2 eV too high.", "Energies are from the Fermi level, and states are counted down to −12 eV, or −17 for Ti 3d and Zn 3d. A shell may have gaps between its marks, so its centre is a mean and needn't be a level. Weight in a distant band can pull a mark far out, and the centre too.", "Densities of states are of both spins, and are converged to about 5%, except beside narrow peaks and in dips. Those at the Fermi level are averaged over about 0.1 eV, so beside a steep edge they take in its tail.", "The rest of the states lies in shells that aren't named, such as most elements' outer s, or in no orbital, as between the atoms. Most metals' empty p shells aren't projected on, so their neighbours' counts and shares take in part of that weight."], "values": {"filled_shells": {"Ti 3d": {"electrons_per_atom": 3.2, "centre_eV": -1.94, "lower_mark_eV": -5.1, "upper_mark_eV": -0.3}, "Cu 3d": {"electrons_per_atom": 9.7, "centre_eV": -3.55, "lower_mark_eV": -4.5, "upper_mark_eV": -2.6}, "Zn 3d": {"electrons_per_atom": 10.0, "centre_eV": -7.55, "lower_mark_eV": -7.9, "upper_mark_eV": -7.1}}, "states_at_the_fermi_level_per_eV_per_atom": 0.39, "mean_states_per_eV_per_atom_in_ranges_from_the_fermi_level": {"−1.5 to 0 eV": 0.51, "−0.3 to 0 eV": 0.43, "0 to 0.3 eV": 0.42, "0 to 1.5 eV": 0.74}, "shares_at_the_fermi_level_percent": {"Ti 3d": 63, "Cu 3d": 12, "Zn 3d": 1, "the rest": 24}, "states_at_the_fermi_level_per_eV_per_atom_of_its_element": {"Ti 3d": 1.11, "Cu 3d": 0.1, "Zn 3d": 0.01}}, "structure": {"cell": {"a": 4.194, "c": 7.82}, "sites": [["Ti", "2d", "1/3", "2/3", 0.2166], ["Cu", "2c", 0, 0, 0.3443], ["Cu", "2d", "1/3", "2/3", 0.8942], ["Zn", "1a", 0, 0, 0], ["Zn", "2d", "1/3", "2/3", 0.5718]], "relaxed_in": "r²SCAN", "starting_structure": "a calculated one from the Alexandria database"}, "ground_state": {"method": "r²SCAN", "program": "our DFT code", "energy_above_hull_meV_per_atom": 48, "magnetic_order": "none"}, "notes_on_the_results": {"notes": ["Within 1.5 eV of the Fermi level the density of states, per eV and atom and averaged over about 0.1 eV, is highest (1.20) at +1.15 eV. Within 1.5 eV of the Fermi level it is lowest (0.39) at the Fermi level."]}, "run_times": {"this_property": ["Our DFT code, r²SCAN single point with density of states (9 atoms, 500 k-points, 2,916-point k-mesh for the density of states): 16 s on 16 vCPUs (AMD EPYC)."]}}